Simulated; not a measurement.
{"formula": "Co10Ge3O16", "space_group": "R-3m", "property": "phonon spectrum", "method": {"name": "harmonic phonons by finite displacements in r²SCAN+U", "program": "The DFT code for the forces and phonopy 4.13 for the interpolation, with our own scripts for the force constants and sums", "known_error": "In our tests of r²SCAN on magnetic insulators, mostly with a U, the highest optical frequency at Γ, without any longitudinal shift, was typically 1% from the measured one and at worst 35% (17 crystals), and the entropy, which lacks the spins' part, up to 22% too low (4)."}, "notes": ["The force constants are from frozen waves at 6 distinct wavevectors, on a superlattice that is at least 11 Å across.", "Its magnetic state has less symmetry than its space group, as has any distortion that comes with it, which can split modes, and where it makes two kinds of one named point, the softer is listed.", "The LO–TO splitting is from Born charges and ε∞ found by perturbation theory with PBEsol+U, on the crystal as relaxed in PBEsol+U, with a U of 3.32 eV on Co, so the longitudinal modes and the highest frequency are less sure than the rest.", "The sums over the modes are given whether or not the crystal survives to each temperature, and leave out anharmonicity, thermal expansion and the spins' part.", "The forces are those of its calculated ferrimagnetic order at 0 K.", "An instability between the calculated wavevectors could be missed, as could a weak one to a uniform strain.", "The Debye temperature is that of a Debye spectrum with the same mean frequency, and can lie far from the usual one, which rests on the sound waves.", "The dispersion's lines are in the reciprocal axes of the conventional cell, and run from Γ up to the wave that doubles the primitive cell. A point with * is interpolated, which is least sure for the lowest branches, and can make a real mode imaginary. At ζ = 0 the longitudinal modes have their shift for that direction. The moments make some equivalent directions unlike. Each line is only one of those, and its indices don't say which.", "Wavevectors q are in the reciprocal axes of the conventional cell.", "The remaining notes are on the crystal's structure and ground state.", "In our tests on oxides, the gap in r²SCAN with a U missed measured ones by 0.5 eV on average, and was about as often too wide as too narrow.", "r²SCAN+U can choose the wrong magnetic order, or give one to a crystal that really has none."], "caution": "Some of these results are doubtful; see the notes after them.", "values": {"has_imaginary_modes": false, "highest_frequency_cm-1": 746, "optical_frequencies_at_gamma_cm-1": [103, 103, 122, 122, 128, 133, 142, 148, 158, 165, 166, 167, 177, 177, 178, 187, 198, 200, 201, 209, 211, 212, 212, 215, 219, 236, 246, 246, 247, 265, 272, 277, 279, 284, 296, 305, 313, 315, 324, 324, 325, 342, 343, 348, 351, 362, 363, 363, 364, 366, 366, 373, 381, 388, 390, 420, 423, 423, 428, 455, 456, 457, 458, 459, 489, 492, 496, 498, 516, 554, 557, 564, 567, 576, 581, 621, 647, 650, 651, 653, 662, 708, 718, 739], "frequencies_at_zone_boundary_cm-1": {"q = (0, 0, 3/2)": [56, 57, 63, 64, 113, 122, 129, 130, 135, 136, 145, 155, 157, 162, 170, 171, 181, 181, 184, 194, 200, 201, 202, 202, 203, 205, 207, 215, 239, 254, 254, 263, 266, 285, 292, 293, 297, 300, 302, 302, 314, 322, 324, 326, 328, 339, 341, 346, 349, 364, 364, 368, 372, 377, 379, 388, 389, 408, 421, 425, 434, 443, 445, 458, 459, 467, 470, 479, 480, 503, 503, 555, 558, 564, 567, 567, 575, 615, 621, 647, 650, 651, 653, 662, 715, 739, 746], "q = (0, 1/2, 1)": [99, 106, 112, 112, 122, 125, 132, 137, 143, 145, 160, 171, 172, 174, 177, 178, 181, 182, 183, 192, 197, 208, 212, 213, 218, 225, 229, 230, 232, 242, 244, 260, 269, 271, 273, 278, 287, 297, 300, 310, 316, 319, 331, 334, 337, 348, 353, 355, 360, 362, 379, 380, 392, 392, 395, 397, 401, 405, 411, 416, 427, 440, 444, 455, 471, 475, 477, 491, 512, 515, 522, 523, 526, 554, 556, 557, 560, 584, 622, 648, 652, 654, 672, 700, 712, 728, 732], "q = (1/2, 0, 1/2)": [104, 108, 111, 120, 123, 134, 137, 139, 144, 152, 157, 163, 166, 168, 174, 178, 183, 183, 186, 192, 194, 196, 196, 206, 211, 228, 235, 239, 241, 245, 248, 256, 272, 272, 273, 277, 298, 298, 300, 304, 314, 321, 331, 338, 341, 341, 352, 359, 359, 362, 377, 379, 381, 392, 393, 399, 400, 403, 418, 421, 421, 429, 458, 464, 466, 471, 480, 486, 504, 519, 520, 525, 530, 554, 556, 556, 559, 581, 622, 648, 652, 654, 671, 700, 713, 728, 732]}, "dispersion_cm-1": {"(ζ, 0, 0)": {"ζ = 0": [0, 0, 0, 103, 104, 122, 122, 128, 133, 142, 148, 158, 165, 166, 167, 177, 178, 178, 187, 198, 200, 201, 209, 211, 212, 212, 215, 219, 236, 246, 246, 247, 272, 272, 277, 279, 284, 296, 305, 313, 315, 324, 324, 327, 342, 343, 348, 351, 362, 363, 363, 365, 366, 367, 373, 382, 390, 419, 422, 423, 428, 452, 455, 456, 457, 459, 489, 490, 492, 498, 512, 517, 554, 557, 567, 567, 576, 581, 621, 647, 650, 651, 662, 704, 708, 719, 739], "ζ = 3/4*": [72, 74, 95, 102, 129, 132, 134, 137, 144, 151, 159, 160, 164, 165, 168, 173, 178, 178, 183, 186, 190, 197, 201, 204, 207, 211, 225, 228, 239, 242, 256, 266, 272, 276, 288, 291, 297, 300, 310, 312, 312, 314, 322, 325, 327, 343, 353, 355, 357, 365, 366, 373, 373, 382, 385, 392, 396, 414, 415, 435, 437, 444, 449, 450, 461, 462, 487, 490, 498, 499, 503, 539, 551, 555, 563, 563, 570, 579, 622, 646, 651, 655, 660, 708, 715, 720, 735], "ζ = 3/2": [103, 108, 112, 114, 124, 128, 130, 135, 149, 157, 158, 172, 172, 173, 174, 176, 180, 181, 182, 194, 195, 207, 209, 212, 222, 228, 229, 229, 232, 243, 244, 259, 269, 270, 275, 281, 289, 291, 299, 306, 311, 321, 328, 333, 337, 351, 352, 355, 360, 364, 381, 383, 392, 393, 398, 400, 403, 408, 411, 418, 428, 434, 444, 452, 471, 474, 478, 488, 514, 516, 522, 523, 528, 554, 555, 556, 559, 584, 622, 646, 652, 654, 670, 703, 715, 725, 735]}, "(ζ, ζ, 0)": {"ζ = 0": [0, 0, 0, 103, 104, 122, 122, 128, 133, 142, 148, 158, 165, 166, 167, 177, 177, 178, 187, 198, 200, 201, 209, 211, 212, 212, 215, 219, 236, 246, 246, 247, 268, 275, 277, 279, 284, 296, 305, 313, 315, 324, 324, 327, 342, 343, 348, 351, 362, 363, 363, 365, 366, 368, 373, 382, 389, 419, 422, 423, 427, 451, 455, 456, 457, 459, 489, 490, 492, 498, 513, 517, 554, 557, 565, 568, 576, 581, 621, 647, 651, 651, 662, 704, 708, 719, 739], "ζ = 1/3*": [110, 120, 124, 127, 132, 135, 141, 147, 148, 149, 152, 155, 161, 164, 168, 175, 182, 184, 187, 190, 197, 198, 212, 216, 219, 224, 228, 236, 244, 247, 253, 260, 261, 263, 269, 286, 287, 294, 300, 320, 324, 327, 330, 332, 341, 342, 346, 353, 363, 365, 368, 378, 382, 386, 390, 400, 402, 411, 415, 424, 427, 449, 455, 461, 464, 476, 482, 490, 499, 509, 520, 526, 529, 555, 555, 556, 570, 571, 622, 645, 646, 669, 670, 696, 719, 720, 735], "ζ = 1/2": [99, 106, 112, 112, 122, 125, 132, 137, 143, 145, 160, 171, 172, 174, 177, 178, 181, 182, 183, 192, 197, 208, 212, 213, 218, 225, 229, 230, 232, 242, 244, 260, 269, 271, 273, 278, 287, 297, 300, 310, 316, 319, 331, 334, 337, 348, 353, 355, 360, 362, 379, 380, 392, 392, 395, 397, 401, 405, 411, 416, 427, 440, 444, 455, 471, 475, 477, 491, 512, 515, 522, 523, 526, 554, 556, 557, 560, 584, 622, 648, 652, 654, 672, 700, 712, 728, 732]}, "(0, 0, ζ)": {"ζ = 0": [0, 0, 0, 103, 103, 122, 122, 128, 133, 142, 148, 158, 165, 166, 167, 177, 177, 179, 187, 198, 200, 201, 209, 211, 212, 212, 215, 219, 236, 246, 247, 248, 265, 272, 277, 279, 284, 296, 305, 313, 318, 324, 324, 332, 342, 343, 348, 351, 362, 363, 363, 365, 366, 367, 373, 387, 390, 408, 420, 423, 428, 454, 455, 456, 457, 459, 459, 489, 492, 496, 498, 554, 557, 564, 564, 567, 576, 603, 621, 647, 650, 651, 653, 662, 715, 739, 740], "ζ = 3/4*": [30, 31, 61, 87, 87, 127, 131, 132, 133, 143, 150, 157, 164, 167, 169, 169, 179, 180, 183, 193, 198, 200, 205, 206, 209, 210, 210, 215, 239, 250, 251, 264, 269, 271, 282, 283, 288, 297, 305, 312, 317, 325, 325, 327, 331, 342, 343, 352, 354, 361, 364, 365, 373, 374, 375, 388, 389, 408, 422, 422, 430, 448, 449, 456, 458, 463, 466, 484, 485, 501, 501, 554, 558, 564, 566, 567, 575, 609, 621, 647, 650, 651, 653, 662, 715, 738, 743], "ζ = 3/2": [56, 57, 63, 64, 113, 122, 129, 130, 135, 136, 145, 155, 157, 162, 170, 171, 181, 181, 184, 194, 200, 201, 202, 202, 203, 205, 207, 215, 239, 254, 254, 263, 266, 285, 292, 293, 297, 300, 302, 302, 314, 322, 324, 326, 328, 339, 341, 346, 349, 364, 364, 368, 372, 377, 379, 388, 389, 408, 421, 425, 434, 443, 445, 458, 459, 467, 470, 479, 480, 503, 503, 555, 558, 564, 567, 567, 575, 615, 621, 647, 650, 651, 653, 662, 715, 739, 746]}}, "density_of_states": {"bin_width_cm-1": 40, "percent_of_modes": [0, 1, 3, 9, 12, 8, 7, 8, 8, 9, 5, 6, 5, 5, 3, 1, 5, 2, 2]}, "mean_frequency_cm-1": 350, "mean_frequency_by_element_cm-1": {"Co": 212, "Ge": 292, "O": 448}, "debye_temperature_of_the_mean_frequency_K": 672, "widest_gap_cm-1": 22, "branch_groups": [{"branches": 79, "range_cm-1": [0, 622], "kinetic_energy_percent": {"O": 52, "Co": 38, "Ge": 10}}, {"branches": 8, "range_cm-1": [644, 746], "kinetic_energy_percent": {"O": 88, "Ge": 11}}], "zero_point_energy_meV_per_atom": 65.2, "vibrational_free_energy_meV_per_atom": {"50 K": 65, "100 K": 64, "200 K": 56, "298 K": 41, "600 K": -42, "1000 K": -208}, "vibrational_entropy_J_per_K_mol_atoms": {"50 K": 0.7, "100 K": 3.7, "200 K": 11.4, "298 K": 18.4, "600 K": 33.5, "1000 K": 45.7}, "isochoric_heat_capacity_J_per_K_mol_atoms": {"50 K": 2.0, "100 K": 7.3, "200 K": 15.3, "298 K": 19.4, "600 K": 23.3, "1000 K": 24.3}, "isochoric_specific_heat_at_298_K_J_per_g_K": 0.528, "mean_on_site_force_constant_N_per_m": {"Co": 180, "Ge": 490, "O": 209}, "rms_displacement_along_one_axis_at_298_K_Å": {"Co": 0.068, "Ge": 0.057, "O": 0.072}, "rms_displacement_along_one_axis_at_0_K_Å": {"Co": 0.04, "Ge": 0.033, "O": 0.053}, "rms_displacement_by_axis_at_298_K_Å": {"Co": {"c": 0.068, "perpendicular to c": 0.068}, "Ge": {"c": 0.057, "perpendicular to c": 0.057}, "O": {"c": 0.072, "perpendicular to c": 0.072}}}, "structure": {"cell": {"a": 5.961, "c": 28.994}, "sites": [["Co", "3a", 0, 0, 0], ["Co", "9d", 0.5, 0, 0.5], ["Co", "18h", 0.1633, 0.8367, 0.5853], ["Ge", "3b", 0, 0, 0.5], ["Ge", "6c", 0, 0, 0.311], ["O", "6c", 0, 0, 0.1236], ["O", "6c", 0, 0, 0.3727], ["O", "18h", 0.1496, 0.8504, 0.4622], ["O", "18h", 0.1639, 0.8361, 0.7079]], "relaxed_in": "r²SCAN+U (U = 2.3 eV on Co)", "starting_structure": "a measured one from the Crystallography Open Database"}, "ground_state": {"method": "r²SCAN+U", "program": "dft", "energy_above_hull_meV_per_atom": 0, "magnetic_order": "ferrimagnetic"}, "notes_on_the_results": {"notes": ["The optical frequencies at Γ are without the shift of the longitudinal modes, which takes none above the highest.", "The zone's boundary is listed only where a wave doubles the cell. The softest mode there has 62% of its kinetic energy on Co, 23% on O and 15% on Ge, and moves the atoms mostly perpendicular to c.", "Its d or f orbitals are ordered, and how its modes split depends on which of their states the search found."]}, "run_times": {"this_property": ["r²SCAN+U single point, 233 runs (spin-polarised): from 54 s (29 atoms, 120 k-points) to 16 min (58 atoms, 60 k-points) on 16 vCPUs (AMD EPYC), summing to 38 h.", "PBEsol+U single point, 2 runs (29 atoms, 32 k-points, spin-polarised): 39 to 40 s each on 4 vCPUs (AMD EPYC).", "PBEsol+U search for the lowest filling of the orbitals, 2 runs (29 atoms, 15 k-points, spin-polarised, light settings): 7.3 to 9.6 min each on 4 vCPUs (AMD EPYC).", "PBEsol+U relaxation (29 atoms, 32 k-points, spin-polarised, 6 steps): 62 s on 16 vCPUs (AMD EPYC).", "PBEsol+U single point, 2 runs (29 atoms, 32 k-points, spin-polarised): 37 to 78 s each on 4 vCPUs (AMD EPYC).", "PBEsol+U relaxation, 2 runs (29 atoms, spin-polarised): 47 s (32 k-points, 6 steps) and 84 s (160 k-points, 2 steps) on 16 vCPUs (AMD EPYC).", "PBEsol+U single point with band energies, 2 runs (29 atoms, 160 k-points, spin-polarised): 50 s (bands at 21 k-points) and 73 s (bands at 78 k-points) on 16 vCPUs (AMD EPYC).", "PBEsol+U DFPT permittivity and Born charges with their ground state (29 atoms, 64 k-points, 64-point k-mesh for the field's response in a reduced basis, spin-polarised): 12 min on 16 vCPUs (AMD EPYC).", "phonopy, phonon spectrum and thermal properties from given force constants (29 atoms): 11 s on 4 vCPUs (AMD EPYC).", "phonopy, phonon density of states from given force constants (29 atoms): 5 s on 4 vCPUs (AMD EPYC).", "phonopy, phonon dispersion from given force constants (29 atoms): 2 s on 4 vCPUs (AMD EPYC).", "Together these used 607 vCPU-hours."]}}